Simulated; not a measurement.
{"formula": "Mn2Rh3Ir2", "space_group": "C2/m", "property": "altermagnetism and spin splitting", "method": {"name": "r²SCAN", "program": "dft", "known_error": "Its classing of a given order agreed with a second analysis for all 137 antiferromagnets in our tests, so it is as sure as the calculated order and structure."}, "notes": ["In the calculated order, spins are opposed in all of the Mn–Mn pairs at 2.75 Å and in none at 3.77 Å. The real crystal's pattern can be another.", "The values leave out spin–orbit coupling.", "The remaining notes are on the crystal's structure and ground state.", "r²SCAN can give a metal moments that are too large, or that the real one lacks, and can choose the wrong order."], "values": {"is_altermagnet": false, "largest_spin_moment_within_a_sphere_μB": 3.62}, "structure": {"cell": {"a": 8.542, "b": 3.77, "c": 6.061, "beta": 98.11}, "sites": [["Mn", "4i", 0.4303, 0, 0.2814], ["Rh", "2a", 0, 0, 0], ["Rh", "4i", 0.2858, 0, 0.8556], ["Ir", "4i", 0.1392, 0, 0.4302]], "relaxed_in": "r²SCAN", "starting_structure": "a calculated one from the Alexandria database"}, "ground_state": {"method": "r²SCAN", "program": "dft", "energy_above_hull_meV_per_atom": 40, "magnetic_order": "antiferromagnetic"}, "notes_on_the_results": {"notes": ["It isn't an altermagnet, since a translation takes one spin's atoms to the other's, which makes the two spins' bands the same at every k-point. None of the orders that were searched is one."]}}